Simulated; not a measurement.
{"formula": "Pa2OF8", "space_group": "C2/m", "property": "effective masses", "method": {"name": "r²SCAN without spin–orbit coupling or phonons, as the bare bands' conductivity masses, averaged over each edge's carriers at 300 K", "program": "The DFT code and BoltzTraP2 26.3.1"}, "notes": ["A carrier's mass is the harmonic mean over directions.", "The distance to the next band is the least at one k-point, among the states within 0.1 eV of the edge.", "A density-of-states mass gives the effective density of states at 300 K, and can lie under the conductivity mass where a band isn't parabolic.", "In reality an actinide's 5f bands are much changed by spin–orbit coupling and by correlation, which are left out, so the figures for any edge that is made of them are only a rough guide.", "Coordinates of k are in the reciprocal axes of the conventional cell.", "The remaining notes are on the crystal's structure and ground state.", "Few compounds of Pa have been made, so a missing competing phase is likelier than usual.", "Where empty 5f levels set the gap, that in r²SCAN can be far narrower than a hybrid functional's, and we haven't tested it against measurement.", "With spin–orbit coupling a gap in r²SCAN is usually too narrow, so it needn't be nearer the real one than the gap without."], "caution": "Some of these results are doubtful; see the notes after them.", "values": {"electron_mass_mₑ": 12, "electron_masses_by_direction_mₑ": {"along b": 6.8, "at 17° from c": 13, "at 17° from the normal to the bc plane": 38}, "electron_density_of_states_mass_mₑ": 10, "effective_density_of_conduction_states_at_300_K_per_cm3": 7.9e+20, "conduction_bottom_at": "zone-boundary point k = (1, 0, −0.5)", "distance_to_the_next_conduction_band_eV": 0.03, "hole_mass_mₑ": 4.7, "hole_masses_by_direction_mₑ": {"along c": 1.8, "along a": 20, "along b": 37}, "hole_density_of_states_mass_mₑ": 7.5, "effective_density_of_valence_states_at_300_K_per_cm3": 5.1e+20, "valence_top_at": "zone-boundary point k = (0, 0, 0.5)", "distance_to_the_next_valence_band_eV": 0.05}, "structure": {"cell": {"a": 9.861, "b": 7.646, "c": 4.488, "beta": 92.43}, "sites": [["Pa", "4i", 0.2097, 0, 0.0524], ["O", "2a", 0, 0, 0], ["F", "4i", 0.1626, 0, 0.5455], ["F", "4i", 0.3968, 0, 0.2524], ["F", "8j", 0.1712, 0.2781, 0.1933]], "relaxed_in": "r²SCAN", "starting_structure": "a calculated one from the Alexandria database"}, "ground_state": {"method": "r²SCAN", "program": "dft", "energy_above_hull_meV_per_atom": 24, "magnetic_order": "none"}, "notes_on_the_results": {"on_the_method": {"known_error": "We have no test on bands as narrow as its electrons' and holes', whose masses depend strongly on the functional, and whose real carriers often hop as small polarons."}}, "run_times": {"this_property": ["r²SCAN single point with band energies, 2 runs (11 atoms, 54 k-points): 10 s (bands at 28 k-points) and 18 s (bands at 97 k-points) on 4 vCPUs (Intel Xeon).", "r²SCAN single point with band energies, 3 runs (11 atoms, 54 k-points): from 11 s (bands at 289 k-points) to 20 s (bands at 320 k-points) on 16 vCPUs (Intel Xeon), summing to 47 s.", "BoltzTraP2, band interpolation and Boltzmann transport (11 atoms, 10 bands, 374 irreducible k-points): 10 s on 4 vCPUs (AMD EPYC).", "Together these used 15 vCPU-minutes."]}}